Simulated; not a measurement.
{"series": "Loss of Ph from ScPhZ2 as a radical, in the gas", "what_changes": "the ligand Z, which stays", "about": "These values are gathered from the members' own records, and the series may have further members that aren't given here. A pair of members is compared in the methods that have both. The methods disagree on it if two put it in opposite orders, each by more than any stated margin, and it's otherwise too close to tell if one is within that margin. Signs are counted likewise. A percentage is null where the mean size is within the margin. Agreement between methods doesn't show that they're right.", "quantities": [{"quantity": "the reaction's enthalpy at 298 K, in kJ/mol", "methods_and_checks": ["Single points, in Gaussian bases, on PBE0-D3(BJ) structures, with shared vibrational and spin–orbit terms. CCSD(T) is in a triple-zeta basis, with MP2's correction to quadruple zeta. A member may never have been made. The check that follows covers only the members that are marked as within it. On 30 measured transition metals' bond enthalpies (nearly all to F, Cl or methyl, and none of them to Zr or Hf), ωB97M-V is off by a mean of 18 kJ/mol (4.8%), and passes the marks that were set beforehand."], "members": [{"member": "ScPh3 (Z = Ph)", "ωB97M-V": 349.4, "PBE0-D3(BJ)": 332.6, "r²SCAN-D4": 325.8, "ωB97M(2)": 352.4, "CCSD(T)": 364.5}, {"member": "ScPhCl2 (Z = Cl)", "ωB97M-V": 328.1, "PBE0-D3(BJ)": 322.1, "r²SCAN-D4": 316.9, "ωB97M(2)": 337.8, "CCSD(T)": 347.2}], "agreement": {"margin": 4.0, "all methods": {"on_each_member's_sign": {"agree": 2, "disagree": 0}, "on_each_pair's_order": {"agree": 1, "disagree": 0}}, "PBE0-D3(BJ) against ωB97M-V": {"on_each_member's_sign": {"agree": 2, "disagree": 0}, "on_each_pair's_order": {"agree": 1, "disagree": 0}, "mean_difference": -11.4, "mean_absolute_difference_as_percent_of_the_mean_size": 3.4, "mean_absolute_difference_in_changes_between_members_as_percent_of_their_mean_size": 50.7}, "r²SCAN-D4 against ωB97M-V": {"on_each_member's_sign": {"agree": 2, "disagree": 0}, "on_each_pair's_order": {"agree": 1, "disagree": 0}, "mean_difference": -17.4, "mean_absolute_difference_as_percent_of_the_mean_size": 5.1, "mean_absolute_difference_in_changes_between_members_as_percent_of_their_mean_size": 58.2}, "ωB97M(2) against ωB97M-V": {"on_each_member's_sign": {"agree": 2, "disagree": 0}, "on_each_pair's_order": {"agree": 1, "disagree": 0}, "mean_difference": 6.35, "mean_absolute_difference_as_percent_of_the_mean_size": 1.9, "mean_absolute_difference_in_changes_between_members_as_percent_of_their_mean_size": 31.5}, "CCSD(T) against ωB97M-V": {"on_each_member's_sign": {"agree": 2, "disagree": 0}, "on_each_pair's_order": {"agree": 1, "disagree": 0}, "mean_difference": 17.1, "mean_absolute_difference_as_percent_of_the_mean_size": 5.0, "mean_absolute_difference_in_changes_between_members_as_percent_of_their_mean_size": 18.8}}}, {"quantity": "the length of the bond that breaks, in Å", "methods_and_checks": ["Relaxed in PBE0-D3(BJ), in the DFT code. On 33 measured gas-phase bond lengths, PBE0-D3(BJ) is off by a mean of 0.009 Å (0.5%), and passes the marks that were set beforehand."], "members": [{"member": "ScPh3 (Z = Ph)", "PBE0-D3(BJ)": 2.191}, {"member": "ScPhCl2 (Z = Cl)", "PBE0-D3(BJ)": 2.095}]}]}